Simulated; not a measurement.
{"formula": "CrTa2O5N", "space_group": "Cmmm", "property": "Bader charges", "method": {"name": "r²SCAN+U (U = 1 eV on Cr), with Bader's analysis of the density", "program": "our DFT code", "known_error": "In our tests on over 100 crystals, our DFT code's and VASP's mean charges of an element differed by 0.01 e in the median, and by about 0.3 e at most, in perchlorates, where our DFT code's match a calculation with all the electrons."}, "notes": ["Sites are numbered by element in the order of the structure's list, and are given only where an element's atoms differ by 0.05 e or more.", "A Bader charge is not an oxidation state: in a salt it's usually smaller, and in an alloy it also counts how the atoms share the space.", "Our own script averages the atoms' charges, and gives any maximum of the density on a bond between two like atoms of a non-metal or metalloid to those atoms.", "The values leave out spin–orbit coupling.", "The remaining notes are on the crystal's structure and ground state.", "In our tests on oxides, the gap in r²SCAN with a U missed measured ones by 0.5 eV on average, and was about as often too wide as too narrow.", "r²SCAN+U can choose the wrong magnetic order, or give one to a crystal that really has none."], "caution": "The crystal's structure or ground state is in some doubt; see the notes after the results.", "values": {"mean_charges_e": {"Cr": 1.9, "Ta": 2.96, "O": -1.27, "N": -1.47}, "charges_of_unlike_sites_e": {"Cr1": 1.94, "Cr2": 1.87, "Ta1": 2.86, "Ta2": 3.06}, "mean_basin_volumes_Å3": {"Cr": 7.9, "Ta": 9.2, "O": 12.3, "N": 13.3}}, "structure": {"cell": {"a": 6.605, "b": 6.653, "c": 9.197}, "sites": [["Cr", "2a", 0, 0, 0], ["Cr", "2c", 0.5, 0, 0.5], ["Ta", "4k", 0, 0, 0.3434], ["Ta", "4l", 0, 0.5, 0.1679], ["O", "4i", 0, 0.3048, 0], ["O", "8n", 0, 0.3052, 0.3271], ["O", "8o", 0.1987, 0, 0.1631], ["N", "4h", 0.1968, 0, 0.5]], "relaxed_in": "r²SCAN+U (U = 1 eV on Cr)", "starting_structure": "a calculated one from the Alexandria database"}, "ground_state": {"method": "r²SCAN+U", "program": "our DFT code", "energy_above_hull_meV_per_atom": 44, "magnetic_order": "antiferromagnetic"}, "notes_on_the_results": {"notes": ["The remaining notes are on the crystal's structure and ground state.", "In rougher runs, whose k-points may differ, another magnetic order lies only 2.5 meV per Cr above the one that is given, and has a gap in r²SCAN+U that is about 0.5 eV narrower."]}, "run_times": {"this_property": ["Our DFT code, r²SCAN+U single point with Bader charges (36 atoms, 96 k-points, spin-polarised): 73 s on 16 vCPUs (AMD EPYC)."]}}